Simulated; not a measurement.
{"formula": "Ra2LaPaO6", "space_group": "Fm-3m", "property": "refractive index and optical absorption", "method": {"name": "r²SCAN with spin–orbit coupling, by independent particles, with the shift that would give HSE06's gap without the coupling, and without excitons, local fields or phonons", "program": "dft", "known_error": "In our tests it missed 15 measured gaps of compounds of Tl, Pb or Bi by 0.4 eV on average, mostly too low, and eight refractive indices were 4% too high."}, "notes": ["Each transition is smeared by 0.1 eV, which limits how well an onset is placed.", "The remaining notes are on the crystal's structure and ground state.", "Nearly all the compounds of Ra from which the hull is built are copies of like elements' compounds, so a missing competing phase is likelier than usual.", "Few compounds of Pa have been made, so a missing competing phase is likelier than usual.", "Where empty 5f levels set the gap, that in r²SCAN can be far narrower than a hybrid functional's, and we haven't tested it against measurement.", "With spin–orbit coupling a gap in r²SCAN is usually too narrow, so it needn't be nearer the real one than the gap without."], "structure": {"cell": {"a": 9.101}, "sites": [["Ra", "8c", 0.25, 0.25, 0.25], ["La", "4a", 0, 0, 0], ["Pa", "4b", 0.5, 0.5, 0.5], ["O", "24e", 0.261, 0, 0]], "relaxed_in": "r²SCAN", "starting_structure": "a guess, made by putting other elements into another crystal's structure, with its cell estimated from like compounds, by learned potentials and a fit to DFT's volumes"}, "values": {"refractive_index_at_long_wavelengths": 1.96, "electronic_permittivity": 3.85, "refractive_index_at_589_nm": 2.0, "abbe_number": 40, "onset_of_direct_absorption_at_1_per_μm_eV": 5.43, "onset_above_band_gap_eV": 0.94, "onset_of_direct_absorption_at_10_per_μm_eV": 6.21, "direct_absorption_at_589_nm_per_μm": 0, "efficiency_of_an_ideal_solar_cell_0.5_μm_thick_by_direct_absorption_percent": 0.0}, "ground_state": {"method": "r²SCAN", "program": "dft", "energy_above_hull_meV_per_atom": 0, "magnetic_order": "none"}, "notes_on_the_results": {"notes": ["Every transition is moved up by 1.10 eV, which without the coupling would make the least direct gap 4.89 eV, as in HSE06. The coupling narrows r²SCAN's least direct gap by 0.38 eV, to 3.41 eV, which the shift makes 4.51 eV. It narrows r²SCAN's band gap by 0.41 eV, and the same change turns the 4.89 eV in HSE06 into 4.48 eV.", "Direct absorption that is under 1 per μm, but can still matter in a thick piece, begins at the least direct gap of 4.51 eV.", "Up to 12 eV, the mean ε₂, smoothed by 0.1 eV, has a peak of 8.3 at 8.4 eV.", "Without the coupling, by the same functional and shift, absorption would reach 1 per μm at 5.65 eV, which is 0.76 eV above its band gap of 4.89 eV; the index at 589 nm would be 2.00; the Abbe number would be 39.4; a film's efficiency would be 0.0%.", "r²SCAN misplaces the f levels of La and Pa, so the transitions from or to them are unreliable."]}, "run_times": {"this_property": ["r²SCAN single point (10 atoms, 4×4×4 k-mesh): 9 s on 4 vCPUs (Intel Xeon).", "HSE06 single point with band energies (10 atoms, 3×3×3 k-mesh, bands at 3 k-points): 1.8 min on 16 vCPUs (Intel Xeon).", "r²SCAN+SOC single point with band energies (10 atoms, 4×4×4 k-mesh, with a search for the band edges over many further k-points): 61 s on 16 vCPUs (Intel Xeon).", "r²SCAN+SOC single point with independent-particle optics (10 atoms, 5×5×5 k-mesh, 30×30×30 k-mesh for the optics, 144 empty bands): 42 min on 32 vCPUs (Intel Xeon).", "r²SCAN single point with independent-particle optics (10 atoms, 5×5×5 k-mesh, 30×30×30 k-mesh for the optics, 72 empty bands): 3.6 min on 16 vCPUs (Intel Xeon).", "r²SCAN single point with independent-particle optics (10 atoms, 5×5×5 k-mesh, 72 empty bands, k·p interpolation between the k-points): 86 s on 4 vCPUs (Intel Xeon).", "Together these used 24 vCPU-hours."]}}